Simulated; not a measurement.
{"formula": "ZrZnPN", "space_group": "R-3m", "property": "Bader charges", "method": {"name": "r²SCAN, with Bader's analysis of the density", "program": "our DFT code", "known_error": "In our tests on over 100 crystals, our DFT code's and VASP's mean charges of an element differed by 0.01 e in the median, and by about 0.3 e at most, in perchlorates, where our DFT code's match a calculation with all the electrons."}, "notes": ["A Bader charge is not an oxidation state: in a salt it's usually smaller, and in an alloy it also counts how the atoms share the space.", "Our own script averages the atoms' charges, and gives any maximum of the density on a bond between two like atoms of a non-metal or metalloid to those atoms."], "caution": "The crystal's structure or ground state is in some doubt; see the notes after the results.", "structure": {"cell": {"a": 3.751, "c": 29.814}, "sites": [["Zr", "6c", 0, 0, 0.1243], ["Zn", "6c", 0, 0, 0.3044], ["P", "6c", 0, 0, 0.3906], ["N", "6c", 0, 0, 0.1954]], "relaxed_in": "r²SCAN", "starting_structure": "a calculated one from the Alexandria database"}, "values": {"mean_charges_e": {"Zr": 2.28, "Zn": 0.64, "P": -1.23, "N": -1.69}, "mean_basin_volumes_Å3": {"Zr": 12.0, "Zn": 12.3, "P": 22.2, "N": 14.0}}, "ground_state": {"method": "r²SCAN", "program": "our DFT code", "energy_above_hull_meV_per_atom": 25, "magnetic_order": "none"}, "notes_on_the_results": {"notes": ["The remaining notes are on the crystal's structure and ground state.", "In r²SCAN, a gap as narrow as this crystal's is often half the real one, or less."]}, "run_times": {"this_property": ["Our DFT code, r²SCAN single point with Bader charges (8 atoms, 432 k-points): 12 s on 4 vCPUs (Intel Xeon)."]}}